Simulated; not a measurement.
{"reaction": "[VO(OH)₃] + H₂O₂ ⇌ [VO(O₂)(OH)(H₂O)₂]", "what": "Exchange of hydroxide, oxide or water for H₂O₂, to give V(V) with 1 × peroxide, at a net charge of 0", "ligand": {"name": "peroxide", "as_a_neutral_molecule": "H₂O₂", "SMILES_without_its_movable_protons,_and_with_its_donors_numbered": "[O-:1][O-:2]"}, "about": "An equilibrium in water at 25 °C and infinite dilution, of the sort that decides what wet etches, cleans and polishes dissolve and keep in solution. A complex here has one central atom, and is given in its lowest form found, with whatever number of bound waters that has. Ions and ligands are crossed to fill series, so many of these species would really precipitate, polymerise or react further, or form too slowly to be seen, and none of that is considered.", "series": ["Exchange of hydroxide, oxide or water for H₂O₂, to give M(V) with 1 × peroxide, at a net charge of 0", "Exchange of hydroxide, oxide or water for L, with a charge of 0, to give V(V) with 1 × L, at a net charge of 0", "Exchange of hydroxide, oxide or water for H₂O₂, to give V(V) with n × peroxide, at a net charge of 0", "Exchange of hydroxide, oxide or water for H₂O₂, to give V(V) with 1 × peroxide, at a net charge of q"], "method": {"solvent": "There are two models of the water, both inside a continuum. The fuller one gives each solute 12 explicit outer waters, beyond any that are bound to its centre. The other has no outer waters. The continuum has no hydrogen bonds, and hydrates small or highly charged ions too weakly, so without outer waters a reaction that neutralises charge is often too favourable by many powers of ten.", "structures": "The learned potential OrbMol-v2, with a cheap continuum and corrections from DFT, searched the number of bound waters, the donors, the protons' places, the shape and the conformation. The lowest forms were then relaxed in B3LYP-D4 by PySCF, in C-PCM water with SMD's radii, with def2-SVP on H to F, def2-TZVP on heavier atoms (less the main groups' f functions), and diffuse functions on N, chalcogens and halogens. They were ranked by their free energy in ωB97M-V, the main method, less 8 kJ/mol for each bound water, which is our estimate of its gain from outer waters. The lowest was given outer waters, as were any close second and any likely form with one or two more bound waters, which may last only among outer ones. The lowest of those was then taken, by that method and the potential's vibrations, or by DFT's own where those were in doubt. It's used in every method. The model with no outer waters uses the form from which that cluster was begun, which needn't be its own lowest. Except under its clusters, a species is described below as it is with no outer waters.", "outer_waters": "The learned potential searched about 250 arrangements of the outer waters on that form, and B3LYP-D4 relaxed the whole of the likeliest cluster in which the solute keeps its protons and ligands. Its vibrations are from one-sided differences of DFT's forces, less the potential's estimate of their anharmonic error. A solute X has the chemical potential of X(H₂O)₁₂, less that of (H₂O)₁₂ at a twelfth of the liquid's concentration. One minimum so stands for the liquid's many arrangements. Bound waters may come off as it relaxes, which leaves more than 12 outer ones, and those further ones are subtracted at water's own chemical potential. The solute's conformation isn't searched again among the waters, so it may keep an inner hydrogen bond that they would really open. A free ligand, or an ion with only water's ligands, usually has the mean of two or three independent searches. Any CCSD(T) value with outer waters is ωB97M-V's, plus what CCSD(T) changes in the reaction without them, in which each proton is for this counted as H₃O⁺ less H₂O. There is none if a species has another form among the waters.", "free_energies": "All methods share the terms for nuclear motion: a rigid rotor with B3LYP-D4's unscaled harmonic vibrations, from differences of its forces, with Grimme's free-rotor entropy for modes under about 100 cm⁻¹. Small imaginary wavenumbers, which waters' nearly free turns often give, count as real. The terms include the spin's multiplicity and the symmetry number, which for a complex and its clusters is that of its donors on the nearest ideal polyhedron, halved if it's chiral and its ligand isn't. A linear complex has the whole molecule's, if that is larger. Other forms, conformers and orbital degeneracy aren't counted. Solutes are at 1 mol/L, and water is the pure liquid.", "stand_ins": "So it searched again, with a closed-shell element standing in for the centre, for the outer waters of [VO(OH)₃], and for the outer waters of [VO(O₂)(OH)(H₂O)₃]. DFT relaxed both results with the real element, and the second was taken if it was clearly lower or a new form.", "energies": "Final energies are single points by PySCF, in the def2-TZVPD basis with density fitting, in SMD's continuum of water at 25 °C, with SMD18's radii for Br and I and at least 2 Å for each metal. Elements past Kr have def2's scalar-relativistic core potentials, and there is no other relativity, no spin–orbit coupling and no counterpoise correction. The second continuum is C-PCM, with 1.2 times the van der Waals radii (1.32 Å for H, and at least 2.4 Å for metals) and no surface tensions. The values in a vacuum are on the same structures. There most ions with two or more negative charges don't bind their last electrons, which only the basis holds in. CCSD(T) is a composite estimate of its basis limit in a vacuum, with ωB97M-V's solvation energy added: Hartree–Fock in quadruple zeta, MP2's correlation extrapolated from triple and quadruple zeta (both by PySCF), and Psi4's DLPNO-CCSD(T) less its local MP2 in triple zeta, with its normal cut-offs, but for a tight one on pairs and looser ones on triples. The bases are jun-cc-pV(n+d)Z for H, B to F and Al to Cl, cc-pwCVnZ for the d block, and aug-cc-pwCVnZ less its highest diffuse shell for the heavier p block, with core potentials from Cu on. The d block's outer cores and the heavier p block's d shells are correlated, and other cores are frozen. On 14 small reactions of ours, the local approximation was 0.014 eV (0.6% of their mean size) from canonical CCSD(T) on average, and at most 0.04 eV (3%), and bound every complex a little too weakly. The local approximation can err more for a metal's oxo ions than for other species. On seven such reactions it was within 0.04 eV of canonical CCSD(T) for four, and off by 1.0, 2.2 and 2.3 powers of ten for the rest, the last being for HMnO₄'s pKa with no outer waters, which it puts at −2.0 against the canonical −4.3 (about 50% off).", "water": "With outer waters, a water molecule's chemical potential is the step from (H₂O)₁₂ to (H₂O)₁₃, by the means of about 16 searches of each. Without them, it's that of one molecule in the continuum, at 55.34 mol/L.", "properties": "Charges, spins and Wiberg's bond orders are of ωB97M-V's orbitals in SMD, in intrinsic atomic orbitals that are built on the free atoms' Hartree–Fock orbitals. The frontier levels are that calculation's too, where the lowest empty one is often a diffuse state, and the dipole is about the centre of mass.", "tests": "Of 464 species that were searched again with twice the starts, 13 came out over 14 kJ/mol lower with outer waters, which is 2.5 powers of ten in a constant, and 13 as much higher. The largest fall was 25 kJ/mol. Of 925 searches of outer waters on ions that had several, 1 ended over 25 kJ/mol above their middle one, or the lower of two. Such a stray is left out, but wouldn't be noticed in a complex with a ligand, which nearly always has only one. In 189 reactions with no outer waters, ωB97M-V/def2-QZVPPD was 2.9 kJ/mol from the main method on average (4.2% of their free energies' mean size). In 189 reactions with no outer waters, ωB97M-V by Psi4 was 0.9 kJ/mol from the main method on average (1.3% of their free energies' mean size).", "runs": "The runs below include those on rival forms, whose warnings needn't apply to the forms that are used."}, "doubts": ["Some of these results are doubtful; see the notes after them."], "results": [{"model": "with 12 outer waters", "equation": "[VO(OH)₃] + H₂O₂ ⇌ [VO(O₂)(OH)(H₂O)₂]", "known_error": "We found too few measured constants of this sort to check it. As a rough guide, this is the check of our binding constants. Against 553 binding constants that were measured, or follow from measured constants, ωB97M-V's values with 12 outer waters were 2.5 powers of ten off on average (50% of their mean size), with a mean error of +1.8.", "scatter": "Independent searches of one solute's outer waters scatter by about 6 kJ/mol, which here is a standard deviation of about 1.4 in the value.", "log₁₀ K of exchange": {"ωB97M-V": 4.5, "PBE0-D3(BJ)": 2.5, "r²SCAN-D4": 5.3}, "agreement": "The 3 methods agree in sign, and span 2.8, or 62% of ωB97M-V's value. They share the structures and the model of the water, whose errors aren't in that spread."}, {"model": "with no outer waters", "equation": "[VO(OH)₃] + H₂O₂ + H₂O ⇌ [VO(O₂)(OH)(H₂O)₃]", "known_error": "We found too few measured constants of this sort to check it. As a rough guide, this is the check of our binding constants. Against 553 binding constants that were measured, or follow from measured constants, ωB97M-V's values with no outer waters were 9.3 powers of ten off on average (185% of their mean size), with a mean error of +9.3.", "log₁₀ K of exchange": {"ωB97M-V": -4.7, "PBE0-D3(BJ)": -6.3, "r²SCAN-D4": -1.8, "LC-ωPBE-D3(BJ)": -6.4}, "in_another_continuum": {"ωB97M-V in C-PCM": -4.5}}], "free_energy's_parts_kJ_per_mol": {"ωB97M-V energy in a vacuum": -41.5, "ωB97M-V SMD solvation": -7.6, "B3LYP-D4 nuclear motion, with spin and symmetry": 75.9, "total with no outer waters": 26.9, "ωB97M-V change to the model with outer waters": -52.4, "total with 12 outer waters": -25.6}, "species": [{"species": "[VO(OH)₃]", "spin": "singlet", "coordination_number": 4, "shape": "tetrahedral", "bonds_to_the_centre": [{"donor": "O", "B3LYP-D4_lengths_Å": [1.574], "ωB97M-V_bond_orders": [2.01]}, {"donor": "OH", "B3LYP-D4_lengths_Å": [1.775, 1.775, 1.775], "ωB97M-V_bond_orders": [0.94, 0.94, 0.94]}], "ωB97M-V_charges_e": {"V": 1.52, "OH, on average": -0.34, "O": -0.51}, "most_positive_proton": {"on": "O", "ωB97M-V_charge_e": 0.428, "B3LYP-D4_bond_length_Å": 0.973}, "ωB97M-V_levels_eV": {"highest filled": -11.411, "lowest empty": -0.117}, "ωB97M-V_dipole_D": 2.32, "ωB97M-V_SMD_solvation_energy_kJ_per_mol": -60.7, "CCSD_T1_diagnostic": 0.0321, "B3LYP-D4_zero_point_energy_kJ_per_mol": 111.6, "symmetry_number": 3, "searched": {"relaxations by the learned potential": 264, "constitutions ranked by DFT": 13, "forms that DFT began to relax": 6}, "other_forms": [{"form": "[VO(OH)₃(H₂O)]", "spin": "singlet", "shape": "trigonal bipyramidal", "donors": {"OH": 3, "O": 1, "H₂O": 1}, "free_energy_above_it_with_no_outer_waters_kJ_per_mol": {"ωB97M-V": 16.4, "PBE0-D3(BJ)": 20.6, "r²SCAN-D4": 14.8, "LC-ωPBE-D3(BJ)": 21.4}}], "its_clusters_with_outer_waters": [{"hydrogen_bonds_given_to_the_outer_waters": 3, "hydrogen_bonds_taken_from_them": 4, "ωB97M-V_charge_on_them_e": 0.18, "B3LYP-D4_bonds_to_the_centre_Å": {"O": [1.592], "OH": [1.748, 1.755, 1.789]}, "ωB97M-V_chemical_potential_less_that_with_no_outer_waters_kJ_per_mol": 8.9}, {"hydrogen_bonds_given_to_the_outer_waters": 3, "hydrogen_bonds_taken_from_them": 4, "ωB97M-V_charge_on_them_e": 0.18, "B3LYP-D4_bonds_to_the_centre_Å": {"O": [1.594], "OH": [1.754, 1.756, 1.773]}, "ωB97M-V_chemical_potential_less_that_with_no_outer_waters_kJ_per_mol": 7.7}]}, {"species": "H₂O₂", "spin": "singlet", "the_ligands'_movable_protons_are_on": {"O": 2}, "most_positive_proton": {"on": "O", "ωB97M-V_charge_e": 0.427, "B3LYP-D4_bond_length_Å": 0.975}, "ωB97M-V_most_negative_donor's_charge_e": -0.43, "ωB97M-V_levels_eV": {"highest filled": -11.226, "lowest empty": 1.436}, "ωB97M-V_dipole_D": 2.77, "ωB97M-V_SMD_solvation_energy_kJ_per_mol": -37.8, "CCSD_T1_diagnostic": 0.012, "B3LYP-D4_zero_point_energy_kJ_per_mol": 68.7, "symmetry_number": 2, "searched": {"relaxations by the learned potential": 88, "constitutions ranked by DFT": 1, "forms that DFT began to relax": 1}, "its_clusters_with_outer_waters": [{"hydrogen_bonds_given_to_the_outer_waters": 2, "hydrogen_bonds_taken_from_them": 3, "ωB97M-V_charge_on_them_e": 0.06, "ωB97M-V_chemical_potential_less_that_with_no_outer_waters_kJ_per_mol": 17.4}, {"hydrogen_bonds_given_to_the_outer_waters": 2, "hydrogen_bonds_taken_from_them": 3, "ωB97M-V_charge_on_them_e": 0.05, "ωB97M-V_chemical_potential_less_that_with_no_outer_waters_kJ_per_mol": 14.0}, {"hydrogen_bonds_given_to_the_outer_waters": 2, "hydrogen_bonds_taken_from_them": 3, "ωB97M-V_charge_on_them_e": 0.04, "ωB97M-V_chemical_potential_less_that_with_no_outer_waters_kJ_per_mol": 11.1}]}, {"species": "[VO(O₂)(OH)(H₂O)₃]", "spin": "singlet", "coordination_number": 7, "shape": "distorted pentagonal bipyramidal", "opposite_each_other": ["H₂O and H₂O", "H₂O and O"], "bonds_to_the_centre": [{"donor": "O of O₂", "B3LYP-D4_lengths_Å": [1.876, 1.876], "ωB97M-V_bond_orders": [0.73, 0.73]}, {"donor": "O", "B3LYP-D4_lengths_Å": [1.583], "ωB97M-V_bond_orders": [2.06]}, {"donor": "OH", "B3LYP-D4_lengths_Å": [1.898], "ωB97M-V_bond_orders": [0.65]}, {"donor": "H₂O", "B3LYP-D4_lengths_Å": [2.146, 2.147, 2.407], "ωB97M-V_bond_orders": [0.29, 0.29, 0.12]}], "ωB97M-V_charges_e": {"V": 1.41, "O₂": -0.85, "O": -0.49, "OH": -0.5, "H₂O, on average": 0.14}, "most_positive_proton": {"on": "O", "ωB97M-V_charge_e": 0.434, "B3LYP-D4_bond_length_Å": 0.972}, "ωB97M-V_levels_eV": {"highest filled": -9.235, "lowest empty": 0.18}, "ωB97M-V_dipole_D": 9.4, "ωB97M-V_SMD_solvation_energy_kJ_per_mol": -136.9, "CCSD_T1_diagnostic": 0.0271, "B3LYP-D4_zero_point_energy_kJ_per_mol": 255.1, "symmetry_number": 1, "searched": {"relaxations by the learned potential": 396, "constitutions ranked by DFT": 59, "forms that DFT began to relax": 9}, "other_forms": [{"form": "[VO(O₂)(OH)(H₂O)₂]", "spin": "singlet", "shape": "trigonal prismatic", "donors": {"O of O₂": 2, "O": 1, "H₂O": 2, "OH": 1}, "free_energy_above_it_with_no_outer_waters_kJ_per_mol": {"ωB97M-V": -20.4, "PBE0-D3(BJ)": -26.9, "r²SCAN-D4": -21.2, "LC-ωPBE-D3(BJ)": -24.4}}, {"form": "[VO(HO₂)(OH)₂]", "spin": "singlet", "shape": "tetrahedral", "donors": {"O of HO₂": 1, "OH": 2, "O": 1}, "the_ligands'_movable_protons_are_on": {"O": 1}, "free_energy_above_it_with_no_outer_waters_kJ_per_mol": {"ωB97M-V": -26.1, "PBE0-D3(BJ)": -36.5, "r²SCAN-D4": -19.5, "LC-ωPBE-D3(BJ)": -33.6}}], "B3LYP-D4_harmonic_wavenumbers_cm⁻¹": "95 112 134 139 159 179 192 207 218 234 274 274 286 301 316 324 333 364 493 512 518 535 566 578 671 693 781 982 1032 1558 1562 1567 3721 3722 3768 3795 3801 3802 3847", "B3LYP-D4_atoms_Å": "V 0.000 0.000 0.000; O -0.076 0.648 -1.759; O -0.382 1.647 -0.813; O 1.530 0.097 0.395; O -0.620 -1.333 1.200; O 0.299 -1.768 -1.181; O -0.629 1.216 1.652; O -2.351 -0.262 -0.443; H -1.127 0.642 2.260; H 0.088 -1.640 1.786; H -0.091 -1.733 -2.070; H -0.140 -2.503 -0.718; H -2.568 -0.164 -1.383; H -1.228 1.944 1.413; H -2.654 -1.151 -0.203", "forms_compared_with_outer_waters": {"about": "Each is from its own search, and as DFT left it. Their free energies are by ωB97M-V and the learned potential's vibrations, and are unsure by about 10 kJ/mol. ", "forms": [{"form": "[VO(O₂)(OH)(H₂O)₂]", "spin": "singlet", "shape": "trigonal prismatic", "donors": {"O of O₂": 2, "O": 1, "OH": 1, "H₂O": 2}, "free_energy_kJ_per_mol": 0}, {"form": "[VO(O₂)(OH)(H₂O)₃]", "spin": "singlet", "shape": "pentagonal bipyramidal", "donors": {"O of O₂": 2, "O": 1, "H₂O": 3, "OH": 1}, "free_energy_kJ_per_mol": 22}, {"form": "[VO(HO₂)(OH)₂]", "spin": "singlet", "shape": "tetrahedral", "donors": {"O of HO₂": 1, "OH": 2, "O": 1}, "the_ligands'_movable_protons_are_on": {"O": 1}, "free_energy_kJ_per_mol": 25}]}, "its_clusters_with_outer_waters": [{"its_form_in_this_cluster": {"form": "[VO(O₂)(OH)(H₂O)₂]", "spin": "singlet", "shape": "trigonal prismatic", "donors": {"O of O₂": 2, "O": 1, "OH": 1, "H₂O": 2}}, "hydrogen_bonds_given_to_the_outer_waters": 5, "hydrogen_bonds_taken_from_them": 5, "ωB97M-V_charge_on_them_e": 0.15, "B3LYP-D4_bonds_to_the_centre_Å": {"O of O₂": [1.84, 1.852], "O": [1.608], "OH": [1.84], "H₂O": [2.09, 2.137]}, "ωB97M-V_chemical_potential_less_that_with_no_outer_waters_kJ_per_mol": -20.9}], "the_first_cluster's_B3LYP-D4_atoms_Å": "V 0.000 0.000 0.000; O -0.163 0.133 -1.827; O -0.254 1.393 -1.194; O 1.533 -0.144 0.462; O -1.319 -0.700 1.076; O 0.072 -2.032 -0.657; O -0.152 1.656 1.266; O -3.753 -1.239 -0.166; H 0.144 1.439 2.196; H -1.609 -0.227 1.893; H -0.536 -2.232 -1.427; H -0.178 -2.661 0.060; H -3.624 -1.119 -1.131; H -1.078 2.026 1.355; H -2.858 -1.124 0.227; O -2.600 2.621 1.696; H -2.637 3.586 1.481; H -3.312 2.197 1.160; O -1.476 -2.549 -2.761; H -1.996 -3.358 -2.637; H -2.142 -1.827 -2.851; O -2.626 5.230 0.906; H -3.415 5.723 1.179; H -2.711 5.127 -0.076; O -4.485 1.335 0.192; H -4.342 0.352 0.130; H -5.441 1.479 0.247; O -2.743 4.795 -1.799; H -2.832 3.816 -1.911; H -3.517 5.172 -2.243; O -2.876 2.036 -1.934; H -1.978 1.856 -1.578; H -3.487 1.864 -1.179; O 1.924 -1.275 3.026; H 1.910 -0.977 2.093; H 2.859 -1.261 3.280; O 3.514 0.711 -1.421; H 4.368 0.566 -0.987; H 2.854 0.414 -0.764; O -0.862 -3.335 1.581; H -1.647 -3.873 1.396; H -1.186 -2.404 1.595; O 0.485 0.974 3.785; H 0.998 0.146 3.637; H -0.441 0.686 3.927; O -3.342 -0.539 -2.873; H -4.077 -0.558 -3.504; H -3.173 0.415 -2.676; O -2.230 0.506 3.407; H -2.495 1.367 3.013; H -3.028 0.135 3.812"}], "notes_on_the_results": {"doubts": ["[VO(OH)₃]: CCSD's T1 diagnostic is large, at 0.032, so CCSD(T) is less sure than usual."]}, "run_times": ["a search by a learned potential (OrbMol-v2, with a cheap continuum), with single points by B3LYP-D4 in C-PCM water in PySCF, 4 runs (3 to 15 atoms): 18 to 170 s each on 8 vCPUs (AMD EPYC, Intel Xeon).", "relaxation of the likeliest forms by B3LYP-D4 in C-PCM water, in PySCF, 3 runs (3 to 11 atoms): 17 to 209 s each on 4 vCPUs (AMD EPYC).", "a search by a learned potential (OrbMol-v2, with a cheap continuum), with single points and forces by B3LYP-D4 in C-PCM water in PySCF, 3 runs (15 to 18 atoms): 186 to 343 s each on 8 vCPUs (AMD EPYC, Intel Xeon).", "vibrations by B3LYP-D4 in C-PCM water, in PySCF, 6 runs (3 to 12 atoms): 5 to 335 s each on 4 vCPUs (AMD EPYC, Intel Xeon).", "def2-TZVPD single points in PySCF, in four functionals in SMD water, and in ωB97M-V also in C-PCM and a vacuum, 13 runs (3 to 15 atoms): 11 to 520 s each on 4 vCPUs (AMD EPYC, Intel Xeon).", "a search for forms with more bound waters by a learned potential (OrbMol-v2, with a cheap continuum), with single points by B3LYP-D4 in C-PCM water in PySCF, 2 runs (15 to 17 atoms): 31 to 71 s each on 8 vCPUs (AMD EPYC).", "a search of outer waters by a learned potential (OrbMol-v2, with a cheap continuum), 11 runs (40 to 51 atoms): 428 to 1,050 s each on 32 vCPUs (AMD EPYC, Intel Xeon).", "relaxation with outer waters by B3LYP-D4 in C-PCM water, in PySCF, 19 runs (40 to 51 atoms): 251 to 1,231 s each on 16 vCPUs (AMD EPYC, Intel Xeon).", "a search of outer waters by a learned potential (OrbMol-v2, with a cheap continuum), with a closed-shell stand-in for the centre, 8 runs (44 to 51 atoms): 745 to 1,350 s each on 32 vCPUs (AMD EPYC, Intel Xeon).", "def2-TZVPD single points in PySCF, in three functionals in SMD water, 8 runs (44 to 51 atoms): 749 to 1,742 s each on 16 vCPUs (AMD EPYC, Intel Xeon).", "vibrations with outer waters by B3LYP-D4 in C-PCM water, in PySCF, 7 runs (40 to 51 atoms): 796 to 2,606 s each on 32 vCPUs (AMD EPYC).", "def2-TZVPD single points in PySCF, in three functionals in SMD water, 3 runs (40 atoms): 822 to 1,223 s each on 8 vCPUs (AMD EPYC).", "relaxation of the likeliest forms by B3LYP-D4 in C-PCM water, in PySCF, 3 runs (12 to 15 atoms): 91 to 213 s each on 8 vCPUs (AMD EPYC, Intel Xeon).", "vibrations by B3LYP-D4 in C-PCM water, in PySCF (15 atoms): 173 s on 16 vCPUs (AMD EPYC)."]}